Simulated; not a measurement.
{"formula": "Ca4AmN5", "space_group": "I4/m", "property": "relaxed structure and formation energy", "method": {"name": "r²SCAN", "program": "dft", "known_error": "On compounds of Pa to Cm in our tests, with or without rVV10, it missed over 50 measured formation enthalpies by 0.07 to 0.08 eV per atom and 147 volumes by 2.2% on average."}, "notes": ["DFT took every step of the relaxation. No distortion of lower symmetry was looked for, except any that an order of spins or orbitals brings, so the crystal may be unstable against one.", "The values with spin–orbit coupling rest on a further run, with no atom moved and the spins started along c. All the others leave it out. With Pa to Cm we haven't tested the coupling's effect on the formation energy against measurement, and it can differ much between functionals and between programs.", "The hull is built from a list of measured and predicted phases of these elements, in the same method. Most of those were relaxed by a learned potential and then loosely by DFT, which in a few left the potential's cell as it was.", "In our tests the cohesive energies of Th to Cm missed by up to 1 eV per atom.", "The density takes Am's mass number as 243.", "The states at the Fermi level are averaged over about 0.1 eV.", "A label such as N1 counts that element's sites, in the structure's order.", "The formation energy is relative to fcc Ca, distorted double hcp Am (antiferromagnetic in r²SCAN, unlike the real metal) and N₂ molecules.", "Our list of phases has no other structure of this formula, so none was compared.", "Nearly all the compounds of Am from which the hull is built are copies of like elements' compounds, so a missing competing phase is likelier than usual.", "A partly filled 5f shell has several states in r²SCAN, and a calculation can end in one that is up to 0.1 eV per atom above the lowest, with another gap and another ranking of the magnetic orders. In our tests, r²SCAN's volumes for metals with moments on americium ran from 4 to 15% too large. In our tests against measurement, r²SCAN bound trivalent americium too weakly, by about 0.8 eV for each Am atom, and tetravalent by 0.4. So it can make americium divalent where it really isn't.", "The moments on americium are the spins alone, without the orbital moment. In trivalent americium, the usual kind, the orbital moment cancels the spin, so americium may really have no moment.", "Americium has no stable isotope, so this crystal is radioactive.", "r²SCAN can give a metal moments that are too large, or that the real one lacks, and can choose the wrong order."], "values": {"formation_energy_eV_per_atom": -0.975, "energy_above_hull_meV_per_atom": 32, "cohesive_energy_eV_per_atom": 4.43, "band_gap_eV": 0.0, "states_at_fermi_level_per_eV_per_atom": 0.29, "unenhanced_sommerfeld_coefficient_mJ_per_K2_per_mol_of_atoms": 0.68, "density_g_per_cm3": 5.4, "volume_Å3_per_atom": 14.55, "magnetic_order": "ferromagnetic", "kind_of_order_is_decided_in_this_method": true, "net_moment_μB_per_formula_unit": 2.0, "formation_energy_with_spin_orbit_eV_per_atom": -1.057, "band_gap_with_spin_orbit_eV": 0.0, "states_at_fermi_level_with_spin_orbit_per_eV_per_atom": 0.27, "dimensions_of_bonding": 3, "is_polar": false, "nearest_neighbours_Å": {"Am–N": 2.09, "Ca–N": 2.42}, "neighbours": {"Ca": "6 N (5 at 2.42 to 2.49 and 1 at 2.80 Å) [CaN₆ octahedron, uneven bonds, angles 74 to 99°]", "Am": "6 N (4 at 2.09 and 2 at 2.45 Å) [AmN₆ octahedron, uneven bonds]", "N1": "4 Ca at 2.42 Å and 2 Am at 2.45 Å", "N2": "1 Am at 2.09 Å and 5 Ca (4 at 2.44 to 2.49 and 1 at 2.80 Å)"}, "shortest_distances_of_other_pairs_Å": {"Ca–Ca": 3.42, "Ca–Am": 3.44}, "lowest_mixture_of_other_formulas": [{"formula": "Ca5Am3N8", "space_group": "R-3m", "share_of_atoms": 0.533, "formation_energy_eV_per_atom": -1.138, "structure_is_by_analogy": true}, {"formula": "CaN", "space_group": "C2/m", "share_of_atoms": 0.467, "formation_energy_eV_per_atom": -0.856, "structure_is_by_analogy": true}], "energy_above_that_mixture_meV_per_atom": 32}, "structure": {"cell": {"a": 7.709, "c": 4.897}, "sites": [["Ca", "8h", 0.2032, 0.3988, 0], ["Am", "2a", 0, 0, 0], ["N", "2b", 0, 0, 0.5], ["N", "8h", 0.0807, 0.7412, 0]], "relaxed_in": "r²SCAN", "before_relaxation": {"source": "a guess, made by putting other elements into another crystal's structure, with its cell estimated from like compounds, by learned potentials and a fit to DFT's volumes", "space_group": "I4/m", "cell": {"a": 7.784, "c": 4.921}, "sites": [["Ca", "8h", 0.2045, 0.3963, 0], ["Am", "2a", 0, 0, 0], ["N", "2b", 0, 0, 0.5], ["N", "8h", 0.0784, 0.747, 0]]}}, "notes_on_the_results": {"notes": ["Through its 6 N, Ca shares edges with 9 Ca and 3 Am, and corners with 5 Ca (Ca–N–Ca 164 to 180°) and 1 Am. Through its 6 N, Am shares edges with 12 Ca, and corners with 4 Ca and 2 Am (Am–N–Am 180°).", "The relaxed crystal is itself among the listed phases, one built by analogy with a form of Ca₄PuN₅.", "Its electrons could fill whole bands, but these overlap the next by at least 0.80 eV. DFT can miss strong correlation in the 5f bands of americium, so the real states at the Fermi level may be quite different."]}, "run_times": {"relaxation_and_ground_state": ["r²SCAN single point, 6 runs (10 atoms, spin-polarised): from 29 s (81 k-points) to 67 s (160 k-points, light settings) on 4 vCPUs (Intel Xeon), summing to 5.4 min.", "r²SCAN single point, 11 runs (spin-polarised): from 13 s (20 atoms, 160 k-points, light settings) to 9.9 min (40 atoms, 80 k-points, light settings) on 16 vCPUs, summing to 21 min.", "r²SCAN relaxation, 2 runs (spin-polarised): 81 s (10 atoms, 256 k-points, 8 steps) and 3.3 min (20 atoms, 320 k-points, 7 steps) on 16 vCPUs (Intel Xeon).", "r²SCAN single point with band energies, 3 runs (10 atoms, 640 k-points, spin-polarised): from 29 s (bands at 37 k-points) to 40 s (bands at 201 k-points) on 16 vCPUs (Intel Xeon), summing to 1.7 min.", "r²SCAN single point with density of states (10 atoms, 192 k-points, 1,536-point k-mesh for the density of states, spin-polarised): 15 s on 16 vCPUs (Intel Xeon).", "r²SCAN+SOC single point with density of states (10 atoms, 192 k-points, 1,536-point k-mesh for the density of states): 1.9 min on 16 vCPUs (Intel Xeon).", "Together these used 8.2 vCPU-hours."]}}